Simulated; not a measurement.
{"formula": "Rb2(O2)(OH)", "space_group": "Fmmm", "property": "relaxed structure and formation energy", "method": {"name": "r²SCAN", "program": "dft", "known_error": "On oxides and halides in our tests, it missed measured formation enthalpies by 0.07 eV per atom and volumes by 1% on average. Its competing phases and elements may have used any of our builds. Put on one zero, their energies agreed within 0.13 meV per atom in nine of ten, but about one magnetic run in fifty ended in another state."}, "notes": ["A learned potential took the relaxation's first steps, and DFT finished it. No distortion of lower symmetry was looked for, except any that an order of spins or orbitals brings, so the crystal may be unstable against one.", "The hull is built from a list of measured and predicted phases of these elements, in the same method. Most of those were relaxed by a learned potential and then loosely by DFT, which in a few left the potential's cell as it was.", "A label such as Rb1 counts that element's sites, in the structure's order.", "The formation energy is relative to bcc Rb, O₂ molecules and H₂ molecules.", "Our list of phases has no other structure of this formula, so none was compared.", "Where the moments lie on non-metals, the gap in r²SCAN can be far narrower than a hybrid functional's.", "r²SCAN can choose the wrong magnetic order, or give one to a crystal that really has none."], "caution": "Some of these results are doubtful; see the notes after them.", "structure": {"cell": {"a": 7.666, "b": 9.01, "c": 11.924}, "sites": [["Rb", "8f", 0.25, 0.25, 0.25], ["Rb", "8g", 0.2116, 0, 0], ["O", "8i", 0, 0, 0.1973], ["O", "16m", 0, 0.1944, 0.4439], ["H", "8i", 0, 0, 0.2781]], "relaxed_in": "r²SCAN", "before_relaxation": {"source": "a calculated one from the Alexandria database", "space_group": "Fmmm", "cell": {"a": 8.102, "b": 8.615, "c": 12.368}, "sites": [["Rb", "8f", 0.25, 0.25, 0.25], ["Rb", "8g", 0.1982, 0, 0], ["O", "8i", 0, 0, 0.1927], ["O", "16m", 0, 0.1374, 0.4451], ["H", "8i", 0, 0, 0.2716]]}}, "values": {"formation_energy_eV_per_atom": -1.144, "energy_above_hull_meV_per_atom": 28, "cohesive_energy_eV_per_atom": 3.2, "band_gap_eV": 0.78, "gap_is_direct": false, "least_direct_gap_eV": 0.92, "density_g_per_cm3": 3.55, "volume_Å3_per_atom": 17.16, "magnetic_order": "antiferromagnetic", "kind_of_order_is_decided_in_this_method": true, "net_moment_μB_per_formula_unit": 0.0, "dimensions_of_bonding": 3, "is_polar": false, "nearest_neighbours_Å": {"O–H": 0.96, "O–O": 1.34, "Rb–O": 2.86}, "neighbours": {"Rb1": "8 O (4 at 3.02 and 4 at 3.04 Å)", "Rb2": "10 O (2 at 2.86, 4 at 2.90 and 4 at 3.27 Å) and 1 Rb at 3.24 Å", "O1": "1 H at 0.96 Å and 6 Rb (2 at 2.86 and 4 at 3.02 Å)", "O2": "1 O at 1.34 Å and 6 Rb (2 at 2.90, 2 at 3.04 and 2 at 3.27 Å)", "H": "1 O at 0.96 Å, facing 2 O at 2.64 Å (O–H···O 138°)"}, "lowest_mixture_of_other_formulas": [{"formula": "RbOH", "space_group": "Cmc2_1", "share_of_atoms": 0.5, "formation_energy_eV_per_atom": -1.408, "structure_is_from": "the Materials Project"}, {"formula": "RbO2", "space_group": "Immm", "share_of_atoms": 0.5, "formation_energy_eV_per_atom": -0.936, "structure_is_by_analogy": true}], "energy_above_that_mixture_meV_per_atom": 28}, "notes_on_the_results": {"notes": ["The crystal's relaxation moved far from the starting structure.", "The band gap is indirect, from the zone-boundary point k = (1, 0, 0) to Γ. The least direct gap lies at the zone-boundary point k = (1, 0, 0). Here k is in the reciprocal axes of the conventional cell."]}, "run_times": {"relaxation_and_ground_state": ["The learned potential PET-MAD, first guess at the structure, which DFT may not use (12 atoms): 15 s on 4 vCPUs (AMD EPYC).", "r²SCAN single point, 10 runs: from 6 s (12 atoms, 75 k-points, light settings) to 40 s (12 atoms, 192 k-points, spin-polarised) on 4 vCPUs (Intel Xeon), summing to 2.6 min.", "r²SCAN single point, 4 runs (24 atoms, 48 k-points, spin-polarised, light settings): 9 to 12 s each on 16 vCPUs (Intel Xeon), summing to 41 s.", "r²SCAN relaxation, 2 runs (12 atoms, spin-polarised): 7 s (96 k-points, 2 steps) and 30 s (180 k-points, 9 steps) on 16 vCPUs (Intel Xeon).", "r²SCAN single point with band energies, 2 runs (12 atoms, 192 k-points, spin-polarised): 18 s (bands at 15 k-points) and 26 s (bands at 115 k-points) on 16 vCPUs (Intel Xeon).", "Together these used 44 vCPU-minutes."]}}